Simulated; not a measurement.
{"formula": "PbB5O7F3", "space_group": "Cmc2_1", "property": "orbital make-up of the electronic states", "method": {"name": "r²SCAN, with Löwdin's projections of the states", "program": "our DFT code", "known_error": "In our tests on 61 crystals, our DFT code and VASP agreed within 0.05 eV on a centre and 1 point on a share nine times in ten, but another choice of orbitals often changes a share by 10 to 60% of itself, and typically moves a centre by 0.1 eV, or by 0.3 for an early metal's d and 0.7 for a metal's p."}, "notes": ["Our DFT code projects the states on free atoms' orbitals, made orthogonal by Löwdin's method, and our own script averages over energy, so counts and shares are approximate.", "A shell's centre is the mean energy of the middle 80% of its filled states, over all its element's atoms, and its marks are the means around their 10% and 90% points. Its count includes its share of the bonds, so a formally empty shell has one too.", "What a shell has below the lowest energy that is counted, as in the 2s bands of N, O and F, is left out, so its count can be short.", "Energies are from the valence-band top, and states are counted down to −12 eV, or −17 for Pb 6s. A shell may have gaps between its marks, so its centre is a mean and needn't be a level. Weight in a distant band can pull a mark far out, and the centre too.", "The shares of the highest filled and the lowest empty state are means over any states that are degenerate with them. Those within 0.3 eV can differ, since a flatter band nearby can outweigh that state.", "The rest of the states lies in shells that aren't named, such as most elements' outer s, or in no orbital, as between the atoms.", "These states are calculated without spin–orbit coupling, which would split Pb 6p.", "The remaining notes are on the crystal's structure and ground state.", "The gap in r²SCAN is typically 20 to 30% too narrow, by our tests.", "With spin–orbit coupling a gap in r²SCAN is usually too narrow, so it needn't be nearer the real one than the gap without."], "structure": {"cell": {"a": 10.05, "b": 8.762, "c": 8.091}, "sites": [["Pb", "4a", 0, 0.232, 0], ["B", "4a", 0, 0.178, 0.3879], ["B", "8b", 0.1354, 0.3586, 0.5794], ["B", "8b", 0.2327, 0.2386, 0.3241], ["O", "4a", 0, 0.3136, 0.503], ["O", "8b", 0.1142, 0.1751, 0.2805], ["O", "8b", 0.1526, 0.2816, 0.7363], ["O", "8b", 0.2417, 0.3223, 0.4657], ["F", "4a", 0, 0.0471, 0.4931], ["F", "8b", 0.1327, 0.4819, 0.1036]], "relaxed_in": "r²SCAN", "starting_structure": "a measured one from the Crystallography Open Database"}, "values": {"filled_shells": {"Pb 6s": {"electrons_per_atom": 1.9, "centre_eV": -4.12, "lower_mark_eV": -7.5, "upper_mark_eV": -0.2}, "Pb 6p": {"electrons_per_atom": 0.7, "centre_eV": -3.41, "lower_mark_eV": -6.4, "upper_mark_eV": -1.5}, "B 2p": {"electrons_per_atom": 1.0, "centre_eV": -5.48, "lower_mark_eV": -7.8, "upper_mark_eV": -2.6}, "O 2p": {"electrons_per_atom": 4.9, "centre_eV": -3.34, "lower_mark_eV": -7.8, "upper_mark_eV": -0.7}, "F 2p": {"electrons_per_atom": 5.5, "centre_eV": -3.74, "lower_mark_eV": -6.7, "upper_mark_eV": -1.8}}, "shares_within_0.3_eV_of_the_valence_band_top_percent": {"O 2p": 68, "Pb 6s": 21, "F 2p": 7, "B 2p": 1, "the rest": 3}, "shares_within_0.3_eV_of_the_conduction_band_bottom_percent": {"Pb 6p": 81, "F 2p": 4, "O 2p": 3, "B 2p": 3, "the rest": 9}, "shares_of_the_highest_filled_state_percent": {"O 2p": 65, "Pb 6s": 23, "F 2p": 8, "B 2p": 1, "the rest": 3}, "shares_of_the_lowest_empty_state_percent": {"Pb 6p": 81, "B 2p": 3, "F 2p": 3, "O 2p": 3, "the rest": 10}}, "ground_state": {"method": "r²SCAN", "program": "our DFT code", "energy_above_hull_meV_per_atom": 0, "magnetic_order": "none"}, "run_times": {"this_property": ["Our DFT code, r²SCAN single point with density of states (32 atoms, 48 k-points, 567-point k-mesh for the density of states): 72 s on 16 vCPUs (AMD EPYC)."]}}